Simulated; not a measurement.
{"formula": "Ca3PuTi4O12", "space_group": "Pm", "property": "magnetic ground state among collinear orders", "method": {"name": "r²SCAN+U (U = 1 eV on Pu and 1.4 eV on Ti)", "program": "dft", "known_error": "Our tests don't give its error for the magnetic order of a compound of Np or Pu, and it can choose the wrong order, or give one to a crystal that really has none."}, "notes": ["The moments are spins alone, and a site's is that within a sphere whose radius is about 0.4 of its atom's shortest bond.", "A label such as Ti1 counts that element's sites, in the structure's order.", "The values with spin–orbit coupling rest on a further run, with no atom moved and the spins started along c. All the others leave it out. A small change in an actinide's spin doesn't show that the coupling matters little.", "The moments on plutonium are the spins alone, without the orbital moment, which opposes the spin and is usually as large or larger. The real moments on plutonium, and their order, may be quite different, or they may vanish. With five 5f electrons plutonium's real moment is about 1 μB at most, and with six it is zero, so a larger spin here doesn't mean a larger real moment."], "caution": "Some of these results are doubtful; see the notes after them.", "structure": {"cell": {"a": 5.411, "b": 7.69, "c": 5.481, "beta": 90.38}, "sites": [["Ca", "1a", 0, 0, 0], ["Ca", "1a", 0.4866, 0, 0.5048], ["Ca", "1b", 0.5019, 0.5, 0.5869], ["Pu", "1b", 0.9891, 0.5, 0.0828], ["Ti", "2c", 0.4933, 0.2462, 0.0446], ["Ti", "2c", 0.9947, 0.2471, 0.5448], ["O", "1a", 0.5689, 0, 0.073], ["O", "1a", 0.916, 0, 0.5588], ["O", "1b", 0.0696, 0.5, 0.5394], ["O", "1b", 0.4214, 0.5, 0.018], ["O", "2c", 0.1967, 0.2169, 0.2488], ["O", "2c", 0.2869, 0.2077, 0.7533], ["O", "2c", 0.7024, 0.2955, 0.3345], ["O", "2c", 0.7886, 0.2853, 0.8396]], "relaxed_in": "r²SCAN+U (U = 1 eV on Pu and 1.4 eV on Ti)", "starting_structure": "a guess, made by putting other elements into another crystal's structure, and relaxing or resizing it with learned potentials"}, "values": {"magnetic_order": "ferromagnetic", "kind_of_order_is_decided_in_this_method": true, "net_moment_μB_per_formula_unit": 4.0, "magnetisation_T": 0.2, "site_moments_μB": {"Pu": 4.41, "Ti1": -0.18, "Ti2": -0.19}, "spin_polarisation_at_fermi_level_percent": -96, "with_spin_orbit": {"sizes_of_spin_moments_μB": {"Pu": 4.24, "Ti": 0.18}, "net_spin_moment_μB_per_formula_unit": 3.85}, "without_it_on_the_same_k_points": {"sizes_of_spin_moments_μB": {"Pu": 4.41, "Ti": 0.19}, "net_spin_moment_μB_per_formula_unit": 4.0}}, "ground_state": {"method": "r²SCAN+U", "program": "dft", "energy_above_hull_meV_per_atom": 0}, "notes_on_the_results": {"notes": ["By their coarse meshes of k-points, the list's energies can be several meV off.", "The polarisation is averaged over about 0.1 eV, and is negative since it favours the minority spin.", "The pairs that O bridges at over 140° are Ti–O–Ti at 3.79 to 3.90 Å (151 to 156°), all parallel; and Pu–O–Pu at 5.41 Å (165°) and 5.48 Å (162°), all parallel.", "This is the lowest state found from 38 collinear starts. The list's distances and energies, per Pu, are from rougher runs with fewer k-points, on the structure relaxed from parallel spins. With the two compared states relaxed and with the full k-points, the best other state lies 16.9 meV per Pu higher. The list leaves out further states, from +17.6 up.", "The electrons with a U may settle in several states, and this is the lowest that a search found in this cell.", "The ground state's Fermi level lies about 0.7 eV above a gap of about 0.3 eV, with 1 electron between them for every 20 atoms. The majority spin has a gap of 1.05 eV, with the Fermi level within 0.05 eV of its upper edge.", "The crystal comes out as a metal with its U, which suits insulators: a U favours moments, and an order of charges or orbitals that would open a gap can be missed."]}}